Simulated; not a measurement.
{"formula": "BaZrF6", "space_group": "P2_1/c", "property": "electronic permittivity and Born charges", "method": {"name": "HSE06 perturbation theory, with the ions held, on the structure from r²SCAN", "program": "dft", "known_error": "In our tests of HSE06 on 19 crystals without moments, the electronic permittivity was typically 2% from the measured one, and at worst 35% too low."}, "notes": ["The indices and the reflectance, at normal incidence, hold well below the gap and above the vibrations, and the polarisability is by Clausius and Mossotti's relation. A single permittivity is a mean over directions, and the single index and the reflectance follow from the mean electronic permittivity. The principal indices are listed lowest first, and the birefringence is their spread.", "Tensors have x along a and y in the plane of a and b, and a Born tensor is that of the atom at its site's listed position, with a row for each direction of the field. An element's sites are numbered in the structure's order.", "The structure's stability wasn't tested in HSE06.", "The remaining notes are on the crystal's structure and ground state.", "The gap of a halide in r²SCAN is typically 25 to 35% too narrow, by our tests."], "structure": {"cell": {"a": 6.527, "b": 9.502, "c": 9.199, "beta": 127.25}, "sites": [["Ba", "4e", 0.0892, 0.181, 0.3618], ["Zr", "4e", 0.3802, 0.5362, 0.6355], ["F", "4e", 0.0485, 0.0316, 0.8855], ["F", "4e", 0.1803, 0.719, 0.5302], ["F", "4e", 0.228, 0.04, 0.6777], ["F", "4e", 0.3371, 0.1551, 0.2106], ["F", "4e", 0.426, 0.6041, 0.8595], ["F", "4e", 0.483, 0.6234, 0.4707]], "relaxed_in": "r²SCAN", "starting_structure": "a measured one from the Crystallography Open Database"}, "values": {"electronic_permittivity": 2.4, "refractive_index": 1.55, "principal_refractive_indices": [1.537, 1.55, 1.561], "birefringence": 0.024, "reflectance_below_the_gap": 0.046, "electronic_polarisability_Å3_per_formula_unit": 8.62, "electronic_permittivity_tensor": [[2.41, 0, -0.01], [0, 2.36, 0], [-0.01, 0, 2.43]], "born_charges_e": [{"site": "Ba", "mean": 2.72, "tensor": [[2.7, -0.02, -0.04], [-0.21, 2.66, 0.33], [-0.05, 0.27, 2.81]]}, {"site": "Zr", "mean": 4.54, "tensor": [[4.64, -0.05, -0.02], [-0.04, 4.29, 0.09], [0.01, 0.04, 4.68]]}, {"site": "F1", "mean": -1.23, "tensor": [[-1.18, 0.12, -0.3], [0.11, -1.12, 0.1], [-0.3, 0.12, -1.4]]}, {"site": "F2", "mean": -1.2, "tensor": [[-1.13, 0.47, -0.04], [0.45, -1.44, 0.21], [-0.03, 0.24, -1.04]]}, {"site": "F3", "mean": -1.22, "tensor": [[-1.36, -0.16, -0.45], [-0.13, -0.9, 0.11], [-0.47, 0.09, -1.39]]}, {"site": "F4", "mean": -1.21, "tensor": [[-1.09, 0.36, 0.24], [0.36, -1.61, -0.26], [0.24, -0.27, -0.92]]}, {"site": "F5", "mean": -1.18, "tensor": [[-1.01, 0.08, 0.19], [0.1, -0.86, -0.41], [0.19, -0.37, -1.67]]}, {"site": "F6", "mean": -1.22, "tensor": [[-1.58, -0.01, 0.42], [0, -1.02, -0.05], [0.41, -0.03, -1.07]]}]}, "ground_state": {"method": "r²SCAN", "program": "dft", "energy_above_hull_meV_per_atom": 0, "magnetic_order": "none"}, "run_times": {"this_property": ["HSE06 single point (32 atoms, 6 k-points): 24 s on 16 vCPUs (AMD EPYC).", "HSE06 DFPT permittivity and Born charges with their ground state (32 atoms, 6 k-points): 7.3 min on 16 vCPUs (AMD EPYC).", "Together these used 2.0 vCPU-hours."]}}